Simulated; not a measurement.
{"material": "amorphous SiO₂/largely crystalline HfO₂ with an oxide layer of 75% Th and 25% Sr", "family": "dipole layers between amorphous silica and largely crystalline hafnia", "design": {"dopant": "Sr", "codopant": "Th", "share": 75}, "added_cations_1e14_per_cm2": {"Sr": 1.81, "Th": 5.44}, "method": "Learned potentials made this structure. NEP89 quenched the two films, and PET-MAD relaxed them, and then, with every mass set to 25 u, melted the middle of the stack at 5000 K, held it at 3200 K for 4.5 ps, cooled it to 1400 K in 9 ps and then to 100 K, and relaxed it. r²SCAN at 500 eV (PAW, Γ point, dipole correction) then relaxed it for up to 12 steps, towards 0.12 eV/Å. Atoms tagged 0 stayed where the potentials put them, and those tagged 2 moved as one body. The undoped stacks' and crystalline oxides' values were calculated beforehand in the DFT code, with the same PAW files. A threshold shift is the vacuum step of a blank, which is the same stack with a layer of HfO₂, less this stack's.", "check_against_measurements": "This method missed its check: for six elements, differences between mean shifts were 0.32 V off, where 0.25 was allowed and predicting no change gives 0.44. That supports a large change's direction, and not its size. The other quantities are unchecked. Measured with Sr alone, in other stacks: the most negative of five caps of unknown dose (Kirsch et al., Applied Physics Letters, 2008), whose shifts were 0.25 to 0.6 V in size (Sivasubramani et al., VLSI Symposium 2007). No measured shift was compared for Th.", "limits": "There is no silicon channel, gate metal or fixed charge, and the layer was put at the interface by hand. The potentials have no explicit long-range electrostatics. PET-MAD's energies favour large dipoles more than r²SCAN's do, so it probably exaggerates differences between layers. The slab's free faces can set its gap. The melt's height is fixed by an assumed volume for each oxide, which the added thickness mostly repeats.", "note": "This is one small glass. Its step scatters from glass to glass by 0.6 to 1.2 V, depending on the layer, so only the mean of many is a prediction. A state's shares are as the DFT code divides it among the atoms, and another division would give other shares.", "zero_of_the_shifts": "The blank only adds HfO₂ to HfO₂, which should shift nothing, yet its vacuum step lies 0.26 ± 0.05 V from that of the stack with no layer, for an unknown cause. So the zero of these shifts is unsure by about that much, and those from the blank were mostly more negative than the measured ones.", "threshold_shift_of_all_cells_V": {"mean": -0.555, "standard_error": 0.072, "cells": 128, "mean_from_the_stack_with_no_layer": -0.291}, "r2SCAN": {"vacuum_step_hafnia_less_silica_eV": -0.623, "slab_gap_eV": 4.122, "highest_filled_state_shares": {"O": 0.93, "Si": 0.0, "Hf": 0.01, "Th": 0.05, "Sr": 0.01}, "lowest_empty_state_shares": {"O": 0.4, "Si": 0.0, "Hf": 0.6, "Th": 0.0, "Sr": 0.0}, "threshold_shift_V": -0.773, "largest_force_left_eV_per_angstrom": 0.189, "dopants": {"Sr": {"effective_coordination_number": 4.71, "oxygen_bond_angstrom": 2.527, "share_of_its_oxygens_on_Si": 0.42, "share_of_its_oxygens_on_Hf": 0.42}, "Th": {"effective_coordination_number": 5.96, "oxygen_bond_angstrom": 2.331, "share_of_its_oxygens_on_Si": 0.31, "share_of_its_oxygens_on_Hf": 0.59}}, "Si_O_Si_bridges": 43, "oxygens_on_one_Si": 9, "O_O_bonds": 0}, "structure_from_the_learned_potentials": {"cell_angstrom": [10.5, 10.5, 30.0], "elements": "O O Si O Si O O O O O Si Si O O O O O O O Si O O Si O O O O O Si O O O O Si O Si O Si O O Si O O O Si O O O Si O Si Si Si Si Si O O O O O O O O O Si Si Si Si O Si O Si O O O Hf O O O O O O O Hf Hf O O O O O Hf Hf O O O O O O Hf Hf O O Hf O Hf O O Hf Hf O Hf Hf O O Hf O Hf O O Hf O O O O O O Hf O Hf O O Hf O O O Hf O Hf Hf O O Hf Hf O O O O O Th Sr O O Sr Th O Th O Th O Th Th O O O O O", "tags": "1110110010000111110001001100101010111010100110110100000000110000011111112122121211122221112122111121111112211221122212222121222211221112112221121111111111111111111111", "positions_angstrom": [[2.678, 3.606, 11.944], [10.144, 4.756, 9.698], [1.275, 0.698, 9.46], [2.556, 7.418, 8.899], [2.075, 2.09, 11.956], [6.142, 2.761, 12.496], [2.048, 0.667, 8.072], [3.734, 3.728, 6.138], [1.36, 9.641, 10.034], [0.396, 8.59, 7.854], [4.088, 7.032, 8.548], [5.14, 9.681, 7.019], [4.251, 5.845, 7.461], [2.883, 1.022, 12.847], [5.619, 10.499, 12.126], [8.316, 4.156, 12.781], [0.374, 7.257, 10.146], [0.625, 5.389, 11.972], [7.866, 5.01, 7.749], [4.957, 4.532, 6.823], [5.914, 10.472, 8.221], [8.187, 10.475, 9.576], [1.022, 4.642, 8.712], [4.654, 8.32, 7.759], [8.397, 2.124, 11.042], [6.343, 8.795, 10.285], [7.579, 8.41, 8.05], [7.849, 2.363, 8.489], [5.341, 4.004, 13.527], [9.134, 9.117, 5.977], [0.558, 2.139, 12.44], [1.551, 3.405, 7.8], [7.093, 4.161, 10.207], [1.189, 8.236, 9.202], [7.381, 8.544, 12.72], [10.121, 5.994, 10.823], [4.901, 7.919, 12.206], [7.139, 3.821, 8.569], [3.011, 6.259, 11.909], [9.204, 5.132, 5.606], [2.105, 4.999, 11.431], [6.347, 9.361, 5.944], [3.873, 10.435, 6.346], [2.182, 4.932, 9.794], [6.106, 8.972, 11.864], [7.524, 7.031, 5.863], [10.014, 9.05, 12.674], [2.165, 1.605, 10.413], [2.306, 0.413, 6.488], [5.495, 1.072, 14.562], [7.704, 5.474, 6.201], [7.001, 9.549, 9.044], [0.225, 5.644, 5.994], [2.143, 3.384, 6.258], [7.676, 8.526, 6.424], [5.615, 3.677, 8.04], [6.231, 4.824, 5.794], [2.024, 1.841, 5.755], [4.784, 6.518, 9.958], [10.294, 1.344, 9.303], [0.423, 7.21, 5.538], [0.58, 5.734, 7.588], [1.295, 9.807, 5.823], [1.266, 4.502, 5.429], [0.193, 8.676, 6.263], [4.596, 6.448, 11.587], [7.584, 3.424, 11.588], [8.708, 1.49, 9.582], [9.862, 3.228, 15.39], [8.901, 7.915, 12.737], [3.816, 7.145, 17.153], [6.223, 1.114, 13.151], [9.237, 6.856, 22.736], [1.905, 5.102, 18.572], [7.488, 9.609, 24.51], [5.74, 8.32, 24.13], [3.847, 0.252, 20.763], [2.242, 4.336, 22.546], [5.458, 5.211, 18.663], [3.992, 1.926, 24.568], [7.356, 5.698, 16.866], [4.185, 0.065, 16.839], [1.116, 8.076, 16.776], [9.244, 3.078, 24.134], [0.489, 0.492, 23.035], [5.746, 4.328, 22.549], [0.493, 1.926, 24.563], [4.186, 3.022, 16.978], [10.392, 8.546, 19.164], [8.405, 8.512, 17.158], [9.238, 8.321, 24.128], [9.304, 9.663, 20.421], [3.985, 9.61, 24.504], [7.489, 7.169, 24.556], [1.671, 2.63, 19.492], [5.804, 8.082, 18.605], [3.982, 5.575, 20.844], [7.709, 8.393, 20.146], [7.489, 5.737, 23.03], [7.676, 1.739, 19.158], [7.552, 0.365, 20.921], [2.2, 7.432, 19.518], [5.939, 9.471, 20.283], [4.154, 3.1, 20.211], [2.329, 9.299, 20.419], [3.987, 7.171, 24.556], [3.989, 4.366, 24.502], [2.294, 4.245, 20.388], [3.025, 8.839, 16.653], [0.485, 9.612, 24.5], [3.988, 5.74, 23.03], [7.65, 7.193, 18.309], [7.362, 5.63, 20.894], [7.494, 1.924, 24.571], [3.99, 0.492, 23.042], [0.491, 4.367, 24.497], [5.826, 4.146, 16.886], [5.743, 9.579, 22.551], [2.24, 6.859, 22.732], [5.744, 3.075, 24.136], [2.242, 1.607, 22.748], [0.618, 10.453, 20.963], [5.739, 6.853, 22.74], [3.265, 9.272, 14.795], [2.237, 9.582, 22.546], [9.242, 4.332, 22.546], [2.242, 3.078, 24.132], [5.743, 1.603, 22.754], [4.16, 6.877, 19.102], [7.332, 3.127, 20.52], [9.24, 1.607, 22.75], [7.491, 0.49, 23.043], [0.48, 5.174, 20.909], [10.434, 5.532, 16.731], [4.252, 8.321, 20.538], [2.238, 8.323, 24.125], [6.027, 0.474, 18.876], [5.704, 4.313, 20.495], [0.489, 5.742, 23.024], [7.494, 4.365, 24.504], [9.234, 9.582, 22.549], [9.061, 4.609, 20.397], [0.634, 6.785, 18.292], [0.49, 7.171, 24.552], [9.275, 6.122, 19.05], [9.344, 3.216, 18.976], [6.94, 2.726, 17.542], [9.2, 0.476, 18.87], [10.403, 10.019, 17.097], [1.919, 9.118, 12.861], [0.92, 0.112, 14.976], [8.871, 6.728, 11.525], [6.635, 10.235, 16.389], [3.585, 1.455, 18.658], [8.864, 0.57, 16.022], [9.77, 1.277, 14.034], [9.009, 7.049, 14.107], [0.534, 3.441, 17.468], [4.025, 3.396, 14.131], [3.272, 1.341, 15.092], [8.747, 5.149, 15.036], [1.719, 1.659, 16.936], [5.336, 5.24, 12.414], [7.751, 0.827, 13.347], [2.308, 9.945, 18.5], [6.318, 4.353, 14.806]]}, "structure_after_r2SCAN": {"cell_angstrom": [10.5, 10.5, 30.0], "elements": "O O Si O Si O O O O O Si Si O O O O O O O Si O O Si O O O O O Si O O O O Si O Si O Si O O Si O O O Si O O O Si O Si Si Si Si Si O O O O O O O O O Si Si Si Si O Si O Si O O O Hf O O O O O O O Hf Hf O O O O O Hf Hf O O O O O O Hf Hf O O Hf O Hf O O Hf Hf O Hf Hf O O Hf O Hf O O Hf O O O O O O Hf O Hf O O Hf O O O Hf O Hf Hf O O Hf Hf O O O O O Th Sr O O Sr Th O Th O Th O Th Th O O O O O", "tags": "1110110010000111110001001100101010111010100110110100000000110000011111112122121211122221112122111121111112211221122212222121222211221112112221121111111111111111111111", "positions_angstrom": [[2.499, 3.558, 12.049], [10.142, 4.757, 9.689], [1.27, 0.685, 9.452], [2.556, 7.418, 8.899], [1.835, 2.063, 11.977], [6.342, 2.688, 12.387], [2.048, 0.667, 8.072], [3.734, 3.728, 6.138], [1.367, 9.636, 10.031], [0.396, 8.59, 7.854], [4.088, 7.032, 8.548], [5.14, 9.681, 7.019], [4.251, 5.845, 7.461], [2.482, 0.912, 12.913], [5.619, 10.446, 12.194], [8.416, 4.25, 12.643], [0.372, 7.257, 10.138], [0.607, 5.46, 11.974], [7.866, 5.01, 7.749], [4.957, 4.532, 6.823], [5.914, 10.472, 8.221], [8.178, 10.484, 9.572], [1.022, 4.642, 8.712], [4.654, 8.32, 7.759], [8.546, 2.209, 10.92], [6.37, 8.795, 10.302], [7.579, 8.41, 8.05], [7.849, 2.363, 8.489], [5.504, 3.886, 13.398], [9.134, 9.117, 5.977], [0.298, 2.154, 12.344], [1.551, 3.405, 7.8], [7.109, 4.19, 10.177], [1.189, 8.236, 9.202], [7.344, 8.454, 12.794], [10.094, 6.002, 10.801], [4.91, 7.845, 12.169], [7.139, 3.821, 8.569], [3.044, 6.177, 11.919], [9.204, 5.132, 5.606], [2.068, 4.962, 11.459], [6.347, 9.361, 5.944], [3.873, 10.435, 6.346], [2.169, 4.894, 9.82], [6.105, 8.915, 11.885], [7.524, 7.031, 5.863], [9.965, 8.978, 12.627], [2.091, 1.631, 10.428], [2.306, 0.413, 6.488], [5.958, 1.03, 14.541], [7.704, 5.474, 6.201], [7.001, 9.549, 9.044], [0.225, 5.644, 5.994], [2.143, 3.384, 6.258], [7.676, 8.526, 6.424], [5.615, 3.677, 8.04], [6.231, 4.824, 5.794], [2.024, 1.841, 5.755], [4.787, 6.488, 9.933], [10.299, 1.287, 9.165], [0.423, 7.21, 5.538], [0.58, 5.734, 7.588], [1.295, 9.807, 5.823], [1.266, 4.502, 5.429], [0.193, 8.676, 6.263], [4.623, 6.37, 11.56], [7.708, 3.438, 11.502], [8.742, 1.48, 9.522], [9.953, 2.787, 15.29], [8.871, 7.819, 12.741], [4.098, 6.985, 16.94], [6.505, 1.037, 13.051], [9.514, 6.39, 22.525], [2.288, 4.72, 18.37], [7.765, 9.142, 24.298], [6.017, 7.854, 23.918], [4.134, -0.18, 20.553], [2.519, 3.87, 22.335], [5.692, 4.84, 18.457], [4.269, 1.46, 24.357], [7.675, 5.207, 16.752], [4.424, -0.27, 16.647], [1.351, 7.576, 16.628], [9.521, 2.611, 23.923], [0.766, 0.026, 22.824], [6.023, 3.862, 22.338], [0.77, 1.46, 24.352], [4.441, 2.646, 16.762], [10.534, 8.001, 18.972], [8.52, 7.906, 17.016], [9.515, 7.854, 23.917], [9.555, 9.201, 20.223], [4.262, 9.144, 24.293], [7.766, 6.702, 24.345], [1.977, 2.218, 19.189], [6.079, 7.596, 18.479], [4.253, 5.142, 20.64], [7.963, 7.919, 20.034], [7.766, 5.271, 22.818], [7.928, 1.272, 18.987], [7.818, -0.084, 20.721], [2.421, 7.061, 19.335], [6.193, 8.998, 20.096], [4.449, 2.663, 20.01], [2.599, 8.911, 20.205], [4.264, 6.704, 24.344], [4.266, 3.899, 24.29], [2.59, 3.8, 20.168], [3.152, 8.578, 16.425], [0.762, 9.145, 24.289], [4.265, 5.273, 22.818], [7.876, 6.614, 18.28], [7.65, 5.183, 20.632], [7.771, 1.458, 24.359], [4.267, 0.026, 22.83], [0.768, 3.901, 24.286], [6.086, 3.765, 16.726], [6.02, 9.112, 22.34], [2.517, 6.392, 22.52], [6.021, 2.608, 23.925], [2.519, 1.14, 22.536], [0.871, 9.996, 20.752], [6.016, 6.386, 22.528], [3.516, 9.064, 14.574], [2.514, 9.116, 22.335], [9.519, 3.865, 22.335], [2.52, 2.612, 23.921], [6.02, 1.137, 22.543], [4.36, 6.477, 18.874], [7.586, 2.66, 20.362], [9.517, 1.14, 22.539], [7.768, 0.023, 22.832], [0.768, 4.683, 20.692], [10.758, 5.09, 16.479], [4.483, 7.881, 20.342], [2.516, 7.856, 23.914], [6.289, -0.03, 18.669], [5.987, 3.886, 20.277], [0.766, 5.275, 22.813], [7.771, 3.898, 24.293], [9.511, 9.115, 22.338], [9.343, 4.077, 20.201], [0.913, 6.302, 18.125], [0.767, 6.705, 24.34], [9.579, 5.539, 18.833], [9.623, 2.673, 18.814], [7.106, 2.351, 17.496], [9.422, -0.026, 18.65], [10.346, 9.324, 16.849], [1.934, 8.799, 12.864], [0.892, -0.657, 14.944], [8.82, 6.735, 11.449], [6.701, 9.514, 16.215], [3.902, 1.041, 18.459], [8.837, -0.02, 15.733], [9.952, 0.772, 13.934], [9.062, 6.916, 14.071], [0.772, 3.0, 17.224], [4.202, 3.169, 13.898], [3.664, 1.122, 14.897], [9.021, 4.85, 14.874], [2.044, 1.391, 16.472], [5.394, 5.156, 12.338], [8.018, 0.718, 12.896], [2.52, 9.603, 18.298], [6.474, 4.184, 14.669]]}, "run_times": ["melt and quench of 2 cells with the learned potential PET-MAD, 64 runs (166 atoms): 2,112 to 5,669 s each on 4 vCPUs (AMD EPYC, Intel Xeon).", "r²SCAN relaxation, 128 runs (166 atoms): 172 to 1,540 s each on 16 vCPUs (AMD EPYC, Intel Xeon).", "HSE06 single point, 4 runs (166 atoms): 456 to 964 s each on 16 vCPUs (AMD EPYC, Intel Xeon)."]}